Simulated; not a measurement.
{"formula": "KNdW2O8", "space_group": "C2/m", "property": "large polarons", "method": {"name": "r²SCAN, by Fröhlich's model and Feynman's solution of it, from the band masses, the Born charges and the vibrations at Γ", "program": "our DFT code", "known_error": "In our tests on six simple semiconductors and halides, the electrons' coupling lay within 20% of the value that follows from measurements in five (listed by Devreese, arXiv:cond-mat/0004497) and was half of it in CuCl (whose measured phonon we took from memory), and holes, edges of d or f bands and compounds of Pb, Bi or Po weren't tested; none of those tests used our PAW files with 4f in the core."}, "notes": ["Spin–orbit coupling is left out. Where an edge is made of the levels of W, other than s levels, it can change that carrier's mass severalfold, and the other values change with the mass.", "With 4f held in the core, the band edges are those of the other electrons, and the real crystal may have a 4f level between them.", "Masses are in electron masses, at the polar phonons' energy from each band edge, and α is the Fröhlich coupling. The model leaves out short-range forces, which can trap a carrier whatever its α.", "Here k is in the reciprocal vectors of the cell that is given.", "The remaining notes are on the crystal's structure and ground state.", "Nd is calculated as trivalent, with its 4f electrons held in the core, so their moment and levels are left out. Its PAW file is pslibrary's, regenerated with an added f projector that was set by agreement with VASP.", "The gap in r²SCAN is usually too narrow, but the 4f levels that are left out, above all Pr's and Tb's, can really lie inside a wide gap, and make the real one narrower still.", "The ground state's values with spin–orbit coupling are our DFT code's without it, plus the changes that VASP finds in r²SCAN, since our DFT code can't add it with our PAW files that hold 4f electrons in the core."], "structure": {"cell": {"a": 10.217, "b": 10.813, "c": 7.51, "beta": 126.16}, "sites": [["K", "4i", 0.1885, 0, 0.5253], ["Nd", "4g", 0, 0.1957, 0], ["W", "4h", 0, 0.3352, 0.5], ["W", "4i", 0.2996, 0, 0.0558], ["O", "4i", 0.0768, 0, 0.896], ["O", "4i", 0.4846, 0, 0.6584], ["O", "8j", 0.0453, 0.2359, 0.3553], ["O", "8j", 0.1695, 0.373, 0.0659], ["O", "8j", 0.2185, 0.3742, 0.736]], "relaxed_in": "r²SCAN", "starting_structure": "a measured one from the Crystallography Open Database"}, "values": {"electron_frohlich_coupling": 4.2, "electron_polaron_binding_meV": 261, "electron_polaron_mass_m_e": 8.4, "hole_frohlich_coupling": 5.94, "hole_polaron_binding_meV": null, "hole_polaron_mass_m_e": null, "mean_longitudinal_polar_phonon_meV": 59}, "ground_state": {"method": "r²SCAN", "program": "our DFT code", "energy_above_hull_meV_per_atom": 0, "magnetic_order_without_4f_moments": "none"}, "notes_on_the_results": {"notes": ["ε∞ is 3.85 and ε₀ is 12.2, and 1/ε∞ − 1/ε₀, as a mean over directions, is 0.177. The longitudinal polar modes that screen most lie between 23 and 117 meV. One mean stands for them only roughly.", "Electrons, at a point near k = (0, 0.36, 0): the conductivity mass is 3.0, and α uses ⟨√m⟩² = 2.2. Summed over the polar modes, α is 4.20, and with a mean phonon of 59 meV the length √(ħ/2mω) is 5.4 Å. The polaron is bound by 261 meV, and its mass is 8.4. So heavy a carrier, with so short a length, may really be a small polaron, which this model doesn't describe. Another valley at the zone-boundary point k = (0.5, 0.5, 0), 0.09 eV further from the gap, is left out.", "Holes, at a point near k = (0, 0.6, 0): the conductivity mass is 5.3, and α uses ⟨√m⟩² = 4.4. Summed over the polar modes, α is 5.94, and with a mean phonon of 58 meV the length √(ħ/2mω) is 3.9 Å. The polaron is bound by 387 meV, and its mass is 43. With the band's anisotropy, the coupling adds to the polaron's mass, to first order, as α = 6.67 would in a round band. By direction and band, the masses run from about 2.7 to 14 or more, so one mass stands for them only roughly. The polaron's binding and mass count as no value, since so strongly coupled a carrier may well trap itself and hop, which a large polaron's model doesn't describe. Many carriers would lie further from the edge than the band was followed, so the conductivity mass and the polaron's mass are rough. Another valley at a point near k = (0.59, 0, −0.12), 0.05 eV further from the gap, is left out.", "Each band within 0.12 eV of an edge is calculated out to 0.4 Å⁻¹ from it, and interpolated smoothly between the calculated directions. The conductivity mass is from the carriers' mean squared speed in those bands, by Boltzmann's weights. Their kT is set to two fifths of the phonons' energy, so that a parabolic band's current would be carried at that energy.", "For the coupling and the range of masses, a band is taken as a parabola in each direction, which understates α and the polaron's mass where it flattens further out. Where it doesn't reach the phonons' energy, the parabola is fitted where it comes nearest to that, and is rough. In the coupling, a split-off band counts by its Boltzmann factor at 300 K, or is left out if it's over 0.04 eV away and flat in some direction. A polaron's mass is the conductivity mass times the factor that Feynman's whole solution gives for the ellipsoid that best fits its band."]}, "run_times": {"this_property": ["Our DFT code, r²SCAN DFPT Γ-point phonons, permittivity and Born charges with their ground state (24 atoms, 3×3×3 k-mesh, 4×4×4 k-mesh for the field's response in a reduced basis): 18 min on 16 vCPUs (Intel Xeon).", "Our DFT code, r²SCAN single point with band energies, 2 runs (24 atoms, 3×3×3 k-mesh, bands at 196 k-points): 17 to 37 s each on 16 vCPUs (Intel Xeon).", "Our DFT code, r²SCAN single point with band energies, 6 runs (24 atoms, 3×3×3 k-mesh): from 10 s (bands at 7 k-points) to 13 s (bands at 10 k-points) on 4 vCPUs (AMD EPYC), summing to 66 s.", "Together these used 5.1 vCPU-hours."]}}